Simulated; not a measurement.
{"formula": "LiHoO2", "space_group": "P2_1/c", "property": "lattice thermal conductivity", "of": {"temperature_K": 600}, "method": {"name": "the phonons' Boltzmann equation with three-phonon, four-phonon and isotope scattering, and wave-like tunnelling between branches, on forces from r²SCAN", "program": "Our DFT code, phono3py 4.13 and FourPhonon 1.3, with our own scripts for the force constants", "known_error": "In our test of r²SCAN near 300 K on 7 crystals with such strongly damped phonons, it was typically a factor of 1.4 from the measured value, and mostly too low."}, "notes": ["The crystal is taken as perfectly ordered, and any mixing of its elements on one kind of site, as in a solid solution, would usually lower the conductivity, and greatly if their masses differ widely.", "The conductivity is a mean over directions, for the perfect lattice as it is at 0 K, whether or not that survives to this temperature.", "The force constants were fitted to the forces in 86 randomly displaced supercells, with Born charges found by perturbation theory in our DFT code with r²SCAN.", "The strongest bonds set the cubic forces' share, which says little of a loosely held atom.", "The carriers' medians are weighted by the heat that each mode carries, and that of the free path needn't be the product of the other two. These medians follow whichever modes still carry the heat, so more scattering can raise them.", "Branches are counted from the lowest at each wavevector.", "The phonons' mesh has 441 wavevectors, and a listed mode's share of the heat is that of all its equivalent wavevectors together. The modes nearest Γ also stand for the longer waves that the mesh misses, so their shares, and those of the lowest frequencies, depend on the mesh.", "Tunnelling between branches is in the conductivity, and is left out of the shares of the heat and of the medians.", "The 4f levels of Ho, which scatter phonons and hold heat in a real crystal, are left out.", "Wavevectors q are in the reciprocal axes of the conventional cell.", "Our tests of these vibrations against measurement had no crystal with a partly filled 4f shell in the core.", "The remaining notes are on the crystal's structure and ground state.", "A real form can lie above another if it is made at high pressure or temperature. DFT can also misrank two forms, as r²SCAN puts rutile above anatase, and hcp Co above bcc.", "Ho is calculated as trivalent, with its 4f electrons held in the core, so their moment and levels are left out. Its PAW file is pslibrary's, regenerated with an added f projector that was set by agreement with VASP.", "The gap in r²SCAN is usually too narrow, but the 4f levels that are left out, above all Pr's and Tb's, can really lie inside a wide gap, and make the real one narrower still."], "caution": "Some of these results are doubtful; see the notes after them.", "structure": {"cell": {"a": 6.144, "b": 6.086, "c": 6.236, "beta": 119.42}, "sites": [["Li", "4e", 0.2062, 0.157, 0.432], ["Ho", "4e", 0.2676, 0.6311, 0.5231], ["O", "4e", 0.0474, 0.6079, 0.7364], ["O", "4e", 0.4869, 0.1742, 0.1509]], "relaxed_in": "r²SCAN", "starting_structure": "a calculated one from the Materials Project"}, "values": {"conductivity_W_per_m_K": 3.4, "conductivity_by_axis_W_per_m_K": {"a": 3.5, "b": 3.3, "c": 3.0}, "principal_conductivities_W_per_m_K": [3.0, 3.3, 3.8], "isotopically_pure_conductivity_W_per_m_K": 3.4, "conductivity_in_100_nm_grains_W_per_m_K": 2.7, "conductivity_by_axis_within_one_100_nm_grain_W_per_m_K": {"a": 2.7, "b": 2.7, "c": 2.4}, "frequency_below_which_heat_is_carried_in_100_nm_grains_cm-1": {"50%": 66, "90%": 304}, "percent_of_heat_by_the_lowest_three_branches_in_100_nm_grains": 68, "lattice_thermal_diffusivity_mm2_per_s": 1.1, "isochoric_heat_capacity_MJ_per_m3_K": 3.06, "heat_carriers": {"median_free_path_nm": 19, "median_speed_km_per_s": 2.7, "median_lifetime_ps": 6.4, "percent_of_heat_capacity_that_carries_half_the_heat": 0.74}, "frequency_below_which_heat_is_carried_cm-1": {"50%": 57, "90%": 241}, "percent_of_heat_by_frequency_cm-1": {"0 to 50": 39, "50 to 100": 39, "100 to 150": 9, "150 to 200": 2, "200 to 250": 1, "250 to 300": 2, "300 to 350": 2, "350 to 400": 2, "over 400": 4}, "percent_of_heat_by_branch": {"1": 24, "2": 30, "3": 21, "4": 3, "5": 3, "6": 2, "7 to 48": 18}, "modes_that_carry_the_most_heat": [{"branch": 2, "at": "q = (1/7, 0, −1/7)", "equivalent_wavevectors": 2, "frequency_cm-1": 25, "speed_km_per_s": 2.7, "lifetime_ps": 67, "percent_of_heat": 3.4}, {"branch": 3, "at": "q = (1/7, 0, 0)", "equivalent_wavevectors": 2, "frequency_cm-1": 53, "speed_km_per_s": 5.9, "lifetime_ps": 12, "percent_of_heat": 2.8}, {"branch": 1, "at": "q = (1/7, 0, −1/7)", "equivalent_wavevectors": 2, "frequency_cm-1": 25, "speed_km_per_s": 2.9, "lifetime_ps": 48, "percent_of_heat": 2.7}, {"branch": 3, "at": "q = (1/7, 1/9, −1/7)", "equivalent_wavevectors": 4, "frequency_cm-1": 53, "speed_km_per_s": 4.9, "lifetime_ps": 9.9, "percent_of_heat": 2.5}, {"branch": 3, "at": "q = (0, 1/9, 0)", "equivalent_wavevectors": 2, "frequency_cm-1": 35, "speed_km_per_s": 5.5, "lifetime_ps": 17, "percent_of_heat": 2.3}, {"branch": 2, "at": "q = (0, 1/9, 1/7)", "equivalent_wavevectors": 4, "frequency_cm-1": 33, "speed_km_per_s": 3.0, "lifetime_ps": 22, "percent_of_heat": 2.1}, {"branch": 3, "at": "q = (1/7, 1/9, 0)", "equivalent_wavevectors": 4, "frequency_cm-1": 60, "speed_km_per_s": 5.3, "lifetime_ps": 6.5, "percent_of_heat": 1.9}, {"branch": 2, "at": "q = (0, 1/9, 0)", "equivalent_wavevectors": 2, "frequency_cm-1": 18, "speed_km_per_s": 3.0, "lifetime_ps": 49, "percent_of_heat": 1.9}], "heat_capacity_weighted_anharmonic_linewidth_percent_of_frequency": 5.9, "cubic_forces_at_classical_thermal_displacements_percent_of_harmonic": 23, "four_phonon_percent_of_heat_carrying_phonons_scattering": 9, "tunnelling_percent_of_conductivity": 18}, "ground_state": {"method": "r²SCAN", "program": "our DFT code", "energy_above_hull_meV_per_atom": 13, "magnetic_order_without_4f_moments": "none"}, "notes_on_the_results": {"notes": ["The direction of the lowest principal value lies 8° from c.", "The conductivity would be 8% higher without four-phonon scattering, and unchanged in the relaxation-time approximation.", "Our own correction for the longest sound waves, which phono3py's mesh samples poorly, gives 13% of the conductivity.", "The grains' walls are taken to scatter every phonon. The conductivity in grains includes 0.62 W/(m K) of tunnelling, which was calculated again with the walls' scattering added to the modes' widths. The values by axis within one grain include tunnelling.", "Tunnelling isn't calculated again for the mean values without four-phonon scattering and with one isotope of each element, but is held at 0.62 W/(m K).", "By the fitted force constants, the lowest optical mode at Γ is 94 cm⁻¹, moving the atoms mostly along a, with 86% of its kinetic energy on Ho; and the lowest mode of the waves that double the cell, at q = (1/2, 0, 1/2), is 63 cm⁻¹, with 86% of its kinetic energy on Ho. A mode can be low because its atoms are heavy, so these shares needn't show which atom is held most loosely.", "At 600 K its phonons are strongly damped. Heat then also shifts their frequencies, which is left out, and can change the value by a third or more.", "A separate calculation of its harmonic spectrum, by frozen waves, found no imaginary mode at its own wavevectors.", "The remaining notes are on the crystal's structure and ground state.", "The crystal lies 13 meV per atom above another structure of this formula, one built by analogy with a form of LiDyO₂, in space group Pnma."]}, "run_times": {"this_property": ["Drawing of randomly displaced supercells: 2 s on 4 vCPUs (AMD EPYC).", "Our DFT code, r²SCAN single point, 48 runs (80 atoms): from 7 s (4 k-points) to 17 s (9 k-points) on 16 vCPUs, summing to 8.2 min.", "Our DFT code, r²SCAN single point, 42 runs: from 13 s (48 atoms, 4 k-points) to 24 s (48 atoms, 2×2×2 k-mesh) on 4 vCPUs (AMD EPYC), summing to 14 min.", "Our DFT code, r²SCAN DFPT permittivity and Born charges with their ground state (16 atoms, 48 k-points, 96-point k-mesh for the field's response in a reduced basis, 6×6×6 k-mesh for the sum of the electric susceptibility): 92 s on 16 vCPUs (AMD EPYC).", "phono3py and FourPhonon, phonon Boltzmann transport with three-phonon scattering and randomly sampled four-phonon processes, after a fit of force constants to given forces (16 atoms, 441 three-phonon q-points): 9.6 min on 16 vCPUs (AMD EPYC).", "Together these used 6.1 vCPU-hours."]}}